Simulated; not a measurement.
{"formula": "BaSn2O3", "space_group": "C2/c", "property": "point defect", "of": {"defect": "Nd on Sn's site"}, "method": {"name": "HSE06 supercell at one k-point, with the atoms held where r²SCAN left them after a search in PBEsol, and corrected for its size, with the 4f electrons of Nd held in the core, as many as Nd³⁺ has", "program": "VASP 6.6.1, with our DFT code for the band gap and the permittivities, and pydefect 0.10.1 for the correction", "known_error": "This sort of defect wasn't checked systematically, but donors' levels deeper than 0.1 eV were 0.3 eV from measured ones on average, and anion vacancies' 0.5 eV; any level at which the 4f shell of Nd gains or loses an electron is missing, and so is any charge that needs one."}, "notes": ["Charges from +1 to −1 were calculated, in a supercell of 48 atoms whose images lie 10.2 Å apart. There, at one mean-value k-point, away from Γ, VASP relaxed eleven defect structures with PBEsol, and then, with r²SCAN, the best at each charge that the defect held. A relaxation stops, often at its first step in the second functional, once it is predicted to gain under 4 meV more in the first or 8 meV in the second, and that gain is counted. One that runs out of steps may have up to 50 meV left. The size correction (after Kumagai and Oba) uses a static permittivity of 11 to 32 by axis. Of two sites it is on the one that is lowest at a charge of +1, by 0.04 eV in PBEsol. Its other charges were started only there, and on another site its levels may differ.", "Only the nearest neighbours are listed, so longer bonds may be left out.", "The remaining notes are on the crystal's structure and ground state.", "The gap in r²SCAN is typically 20 to 30% too narrow, by our tests."], "caution": "Some of these results are doubtful; see the notes after them.", "values": {"host_band_gap_eV": 1.73, "stable_charges": [1, 0], "further_charges_may_be_stable": true, "transition_levels": [{"charges": "+1/0", "above_valence_band_eV": null, "below_conduction_band_eV": null}]}, "structure": {"cell": {"a": 5.69, "b": 10.822, "c": 8.15, "beta": 90.79}, "sites": [["Ba", "4e", 0, 0.0126, 0.25], ["Sn", "8f", 0.0063, 0.3238, 0.5065], ["O", "4e", 0, 0.6283, 0.25], ["O", "8f", 0.1341, 0.1419, 0.5191]], "relaxed_in": "r²SCAN", "starting_structure": "a calculated one from the Open Quantum Materials Database"}, "ground_state": {"method": "r²SCAN", "program": "our DFT code", "energy_above_hull_meV_per_atom": 83, "magnetic_order": "none"}, "notes_on_the_results": {"notes": ["VASP then ran HSE06 on two of the defect's structures and on the perfect cell, with the atoms held. Those are the states that were stable in r²SCAN or might become so, and the hybrid hasn't tested any other charge. The valence-band top is the perfect cell's highest level, moved by r²SCAN's step from its k-point to the true top, and the gap of 1.7 eV is HSE06's by our DFT code. These values leave out spin–orbit coupling, which hardly changes the ground state's gap.", "As the Fermi level rises through the gap, the defect's charge goes from +1 to 0. (+1/0) isn't settled: at a charge of 0, the search for a trapped electron found only one that has at most a quarter of its orbital on any one atom, and whose depth this method can't give. It isn't known whether the defect can turn negative.", "Counting from the valence-band top, the study from r²SCAN's energies, in the same gap, has (+1/0) not settled.", "At a charge of +1, it has 3 O at 2.19 to 2.26 Å, where Sn had 3 O at 2.05 to 2.10 Å, and lies 0.4 Å off the site.", "In HSE06 some of the charge is in a band at a charge of 0, so that state is left out.", "At a charge of +1, HSE06 leaves a force of 1.0 eV/Å, net of any in the perfect cell, on an atom, so that state might gain up to some tenths of an eV by relaxing.", "The 4f electrons of Nd are held in the core, so any band edge, level or trapping that they would bring is left out. At a charge of −1 the extra electrons spread widely from each of the search's usual starting structures that settled in PBEsol, whose conduction band lies too low. So four distorted starting structures were relaxed again at a k-point where that band lies 0.65 eV higher. None gave a settled structure with those electrons localised in the gap. A DX centre isn't ruled out.", "These further numbers aren't settled. A state at a charge of 0 isn't counted, since some of the charge is in a band. If it is counted, then by HSE06's own states, at +1 and 0, (+1/0) lies 0.06 eV below the conduction-band bottom. The energy of an electron in a wide orbital depends on the cell. At its one k-point, the perfect crystal's lowest empty level lies 0.27 eV above the conduction-band bottom, and the electron gains up to 0.13 eV by exchange with itself.", "The remaining notes are on the crystal's structure and ground state.", "The crystal's relaxation began in space group P-1 with 12 atoms in the primitive cell, and ended within 0.03 Å of the higher symmetry of space group C2/c."]}, "run_times": {"this_property": ["Our DFT code, r²SCAN single point (12 atoms, 48 k-points): 12 s on 4 vCPUs (AMD EPYC).", "Our DFT code, r²SCAN single point (12 atoms, 168 k-points): 12 s on 16 vCPUs (AMD EPYC).", "Our DFT code, HSE06 single point with band energies (12 atoms, 75 k-points, bands at 6 k-points): 6.8 min on 16 vCPUs (AMD EPYC).", "Our DFT code, r²SCAN single point with band energies (12 atoms, 80 k-points, bands at 4 k-points): 19 s on 4 vCPUs (AMD EPYC).", "Our DFT code, r²SCAN DFPT Γ-point phonons, permittivity and Born charges with their ground state (12 atoms, 75 k-points, further k-points of its own for the field's response): 69 s on 16 vCPUs (AMD EPYC).", "Our DFT code, r²SCAN DFPT Γ-point phonons with their ground state (12 atoms, 252 k-points): 1.8 min on 16 vCPUs (AMD EPYC).", "pydefect, finite-size charge corrections, 14 runs: 2 to 3 s each on 4 vCPUs (AMD EPYC), summing to 32 s.", "Its runs, timed or not, include those on the perfect crystal, and the semilocal search for the defect's structures."]}}